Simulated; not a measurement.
{"formula": "Cs3NpO2Cl4", "space_group": "C2/c", "property": "relaxed structure and formation energy", "method": {"name": "r²SCAN+U (U = 1 eV on Np)", "program": "dft", "known_error": "On 18 oxides and halides of Np and Pu in our tests, each left out of the fit of its elements' energies, it missed measured formation enthalpies by 0.04 eV per atom on average, but, partly against estimated enthalpies, it put some halides 0.05 to 0.27 too low."}, "notes": ["A learned potential took the relaxation's first steps, and DFT finished it. No distortion of lower symmetry was looked for, except any that an order of spins or orbitals brings, so the crystal may be unstable against one.", "The values with spin–orbit coupling rest on a further run, with no atom moved and the spins started along c. All the others leave it out.", "The hull is built from a list of measured and predicted phases of these elements, in the same method. Most of those were relaxed by a learned potential and then loosely by DFT, which in a few left the potential's cell as it was.", "The energies of the metals with a U, and of O₂, F₂ and Cl₂, each have a shift that is fitted to measured formation enthalpies.", "In our tests on halides, partly against estimated enthalpies, the method favoured trivalent Np too much, by up to 0.25 eV per atom, which bears on the energy above the hull.", "A label such as Cs1 counts that element's sites, in the structure's order.", "The formation energy is relative to bcc Cs, Np's fitted energy, O₂'s fitted energy and Cl₂'s fitted energy.", "Our list of phases has no other structure of this formula, so none was compared.", "The moments on neptunium are the spins alone, without the orbital moment, which opposes the spin and is usually as large or larger. The real moments on neptunium, and their order, may be quite different, or they may vanish.", "Neptunium has no stable isotope, so this crystal is radioactive.", "The formation energy isn't corrected for spin–orbit coupling.", "In our tests on NpO₂ and PuO₂, the gap in r²SCAN+U was 0.9 to 1.4 eV too narrow (against the measured gaps in McCleskey et al., J. Appl. Phys. 113, 013515, 2013).", "With spin–orbit coupling a gap in r²SCAN+U is usually too narrow, so it needn't be nearer the real one than the gap without.", "r²SCAN+U can choose the wrong magnetic order, or give one to a crystal that really has none."], "caution": "Some of these results are doubtful; see the notes after them.", "values": {"formation_energy_eV_per_atom": -2.525, "energy_above_hull_meV_per_atom": 0, "band_gap_eV": 2.85, "gap_is_direct": true, "least_direct_gap_eV": 2.85, "density_g_per_cm3": 4.12, "volume_Å3_per_atom": 32.66, "magnetic_order": "ferromagnetic", "kind_of_order_is_decided_in_this_method": false, "net_moment_μB_per_formula_unit": 2.0, "band_gap_with_spin_orbit_eV": 2.66, "dimensions_of_bonding": 3, "is_polar": false, "nearest_neighbours_Å": {"Np–O": 1.82, "Np–Cl": 2.78, "Cs–O": 3.09}, "neighbours": {"Cs1": "2 O at 3.09 Å (126° apart) and 6 Cl (2 at 3.46, 2 at 3.67 and 2 at 3.85 Å)", "Cs2": "2 O at 3.16 and 3.19 Å (118° apart) and 6 Cl at 3.51 to 3.85 Å [1 more Cl at 4.23 Å]", "Np": "2 O at 1.82 Å (180° apart) and 4 Cl (2 at 2.78 and 2 at 2.79 Å) [NpO₂Cl₄ octahedron, uneven bonds]", "O": "1 Np at 1.82 Å and 3 Cs (1 at 3.09, 1 at 3.16 and 1 at 3.19 Å)", "Cl1": "1 Np at 2.79 Å and 5 Cs at 3.61 to 3.85 Å", "Cl2": "1 Np at 2.78 Å and 4 Cs at 3.46 to 3.54 Å"}, "lowest_mixture_of_other_formulas": [{"formula": "Cs7Np3O6Cl12", "space_group": "I-42d", "share_of_atoms": 0.56, "formation_energy_eV_per_atom": -2.431, "structure_is_from": "the Materials Project"}, {"formula": "CsCl", "space_group": "Pm-3m", "share_of_atoms": 0.32, "formation_energy_eV_per_atom": -2.236, "structure_is_from": "the Materials Project"}, {"formula": "NpO2", "space_group": "Fm-3m", "share_of_atoms": 0.12, "formation_energy_eV_per_atom": -3.662, "structure_is_from": "the Materials Project"}], "energy_above_that_mixture_meV_per_atom": -8}, "measured": ["Measured at an unlisted temperature: a = 15.468 Å, b = 7.275 Å, c = 12.757 Å and β = 117.23° (Alcock et al., Acta Crystallographica B 38, 1805, 1982; COD 2106819). The relaxed volume is 2.4% larger. In the measured cell, the relaxed fractional coordinates put every atom within 0.05 Å of its measured place.", "Measured on Cs3NpO2Cl4 (phase not stated): formation enthalpy -2449.1 kJ/mol (298.15 K).", "Measured: volume 31.91 Å³/atom (diffraction).", "Measured: volume 32.08 Å³/atom (diffraction)."], "structure": {"cell": {"a": 15.743, "b": 7.305, "c": 12.835, "beta": 117.74}, "sites": [["Cs", "4e", 0, 0.0799, 0.25], ["Cs", "8f", 0.1521, 0.3126, 0.6286], ["Np", "4c", 0.25, 0.25, 0], ["O", "8f", 0.198, 0.1105, 0.8671], ["Cl", "8f", 0.0956, 0.1798, 0.0443], ["Cl", "8f", 0.1559, 0.4444, 0.367]], "relaxed_in": "r²SCAN+U (U = 1 eV on Np)", "before_relaxation": {"source": "a measured one from the Crystallography Open Database", "space_group": "C2/c", "cell": {"a": 15.468, "b": 7.275, "c": 12.757, "beta": 117.23}, "sites": [["Cs", "4e", 0, 0.0848, 0.25], ["Cs", "8f", 0.1513, 0.3125, 0.6299], ["Np", "4c", 0.25, 0.25, 0], ["O", "8f", 0.1963, 0.1078, 0.8688], ["Cl", "8f", 0.0964, 0.1793, 0.0481], ["Cl", "8f", 0.1541, 0.4477, 0.3683]]}}, "notes_on_the_results": {"notes": ["The relaxed crystal is itself among the listed phases, one from the Materials Project, and the Materials Project or the COD lists a sample in its space group.", "The magnetic order is undecided, since the lowest states are too close to rank with confidence. The spins lie 7.3 Å or more apart and hardly couple, so they would be paramagnetic at all but the lowest temperatures.", "Occupations of the f shells' natural orbitals, out of 1 for each spin, with U = 1 eV on Np: Np, majority 1.00 × 2, 0.57, 0.23 × 2, 0.03, 0.02 and minority 0.48, 0.18, 0.17, 0.03 × 2, 0.01, 0.00. These 5f orbitals are found without spin–orbit coupling, which would mix them, so the real states are combinations of them.", "The electrons with a U may settle in several states, and this is the lowest that a search found in this cell.", "The band gap is direct, at the zone-boundary point k = (1, 0, 0). Both edges of the gap belong to the majority spin. The valence bands are as high at Γ, to within 0.01 eV. The conduction bands are as low at the zone-boundary point k = (0.5, 0.5, −0.5), to within 0.01 eV. Here k is in the reciprocal axes of the conventional cell."]}, "run_times": {"relaxation_and_ground_state": ["r²SCAN+U single point, 5 runs (20 atoms): from 20 s (24 k-points, light settings) to 15 min (18 k-points, spin-polarised) on 4 vCPUs (AMD EPYC), summing to 18 min.", "r²SCAN+U single point, 14 runs (spin-polarised): from 18 s (20 atoms, 20 k-points, light settings) to 2.7 min (20 atoms, 18 k-points) on 16 vCPUs (AMD EPYC), summing to 9.6 min.", "r²SCAN+U search for the lowest filling of the orbitals, 2 runs (20 atoms, 4 k-points, spin-polarised, light settings): 24 s to 5.6 min each on 4 vCPUs (AMD EPYC).", "r²SCAN+U relaxation (20 atoms, 18 k-points, spin-polarised, 7 steps): 3.6 min on 16 vCPUs (AMD EPYC).", "r²SCAN+U single point with band energies, 3 runs (20 atoms, spin-polarised): from 38 s (12 k-points, bands at 13 k-points) to 2.2 min (60 k-points, bands at 52 k-points) on 16 vCPUs (AMD EPYC), summing to 3.9 min.", "r²SCAN+U+SOC single point with band energies, 2 runs (20 atoms, 12 k-points): 4.2 min (bands at 13 k-points) and 27 min (with a search for the band edges over many further k-points) on 16 vCPUs (AMD EPYC).", "Together these used 14 vCPU-hours."]}}